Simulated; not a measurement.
{"material": "amorphous Al₇₇P₂₃ oxide", "family": "silicate glasses and oxynitrides", "design": {"base": "Al", "second": "P", "second_percent": 23, "third": null, "third_percent": 0, "fourth": null, "fourth_percent": 0, "nitrogen": 0}, "nominal_atomic_percent": {"Al": 28.21, "O": 63.37, "P": 8.42}, "method": "One cell of this glass, which learned potentials quenched from the melt and DFT then relaxed. One cell's values scatter about the glass's. Springs kept the hot anions from pairing. So fast a quench leaves more disorder than a real glass has, and the composition may really crystallise or unmix. VASP then calculated the cells in r²SCAN+rVV10 at one k-point, without spin. A cell counts as relaxed if no force is over 0.15 eV/Å. A learned potential proposes how the ions follow a strain or a field, and directions in which it slides are pinned. That can leave one cell's modulus a fifth too high. The moduli are Voigt's averages, an upper bound. Neighbours are counted within 1.32 times the cation's usual distance to its three nearest anions, and their means are over the cations. The mean bond length averages each kind of bond's median. The formation energy is from the elements' crystals and molecules, whose runs had their own cutoff and k-meshes, with no correction. The electrons' responses are plain r²SCAN's. The spectrum is of independent electrons on a finer mesh, with the empty bands raised by HSE06's shift. Tauc's line is fitted where α is 30,000 to 200,000 per cm, and no gap is given where it ends well below the cells' lowest transitions. The index is at 633 nm, from ε∞ in a finite field, with that spectrum's dispersion.", "check_against_measurements": {"summary": "Against measurements on dense films and bulk glasses of oxides and oxynitrides, this method's mean error, and its root-mean-square error in a change, were: density 1% low and 5% (45 cases); Young's modulus 18% low and 21% (29 cases); index 1% high and 3% (34 cases); dielectric constant κ 3% low and 37% (76 cases); Tauc gap 13% low and 23% (31 cases, and 1 with no value). Over amorphous materials of all sorts, they were 1% high and 2% for 50 bond lengths, and 1% high and 13% for 53 coordination numbers. No formation energy or thermal conductivity was compared.", "properties": {"density": {"bar": "met", "least_change_taken_as_resolved": "12%"}, "Young's modulus": {"bar": "missed, with an error in a change of 21% (23% among films), against a bar of 11% and 64% for predicting no change", "least_change_taken_as_resolved": "26%"}, "refractive index": {"bar": "missed, with an error in a change of 4.1% among films, against a bar of 3.5% and 19% for predicting no change", "least_change_taken_as_resolved": "7%"}, "dielectric constant κ": {"bar": "missed, with an error in a change of 37% (45% among films), against a bar of 15% and 90% for predicting no change", "least_change_taken_as_resolved": "57%"}, "Tauc gap": {"bar": "missed, with an error in a change of 23%, against a bar of 9% and 39% for predicting no change", "least_change_taken_as_resolved": "26%"}, "mean bond length": {"bar": "missed, with an error in a change of 2.7% among films, against a bar of 2% and 22% for predicting no change", "least_change_taken_as_resolved": "4%"}, "mean coordination number": {"bar": "missed, with an error in a change of 13% (15% among films), against a bar of 10% and 69% for predicting no change", "least_change_taken_as_resolved": "17%"}}}, "atoms_in_the_cell": {"Al": 29, "O": 66, "P": 9}, "density_g_per_cm3": 2.82, "youngs_modulus_gpa": 102.283, "mean_coordination": 4.263, "mean_bond_length_angstrom": 1.731, "formation_energy_ev_per_atom": -2.993, "bulk_modulus_gpa": 74.565, "shear_modulus_gpa": 40.225, "failures": [], "structure_from_the_learned_potential": {"cubic_cell_side_angstrom": 10.73, "positions_angstrom": {"Al": [[6.731, 4.596, 5.84], [2.789, 1.335, 8.778], [0.638, 3.71, 9.025], [7.49, 9.727, 5.829], [4.43, 10.653, 0.559], [1.911, 4.18, 5.372], [3.061, 7.857, 10.024], [3.093, 9.147, 2.286], [9.675, 5.587, 1.649], [1.589, 6.144, 2.759], [9.17, 5.477, 9.151], [0.318, 8.461, 3.195], [1.166, 9.115, 8.238], [7.046, 1.358, 1.317], [6.624, 4.28, 10.579], [4.428, 3.703, 6.999], [4.405, 6.57, 1.588], [0.925, 0.698, 2.465], [10.495, 1.065, 7.8], [3.539, 4.92, 9.639], [8.189, 9.839, 0.438], [7.805, 2.858, 8.076], [5.109, 2.315, 9.752], [3.588, 1.286, 3.508], [4.067, 9.494, 7.869], [10.604, 7.808, 0.188], [4.473, 6.508, 7.006], [9.879, 1.84, 10.594], [1.188, 3.477, 0.897]], "O": [[2.821, 3.429, 1.636], [3.641, 9.041, 0.476], [3.36, 7.235, 5.777], [5.375, 10.186, 8.779], [0.698, 1.654, 0.953], [9.867, 9.297, 0.456], [5.827, 7.439, 2.123], [4.02, 9.768, 6.205], [10.587, 10.159, 8.157], [3.653, 0.183, 2.104], [9.3, 1.912, 8.781], [3.891, 8.996, 3.849], [1.167, 2.036, 8.492], [1.472, 5.716, 6.14], [0.233, 3.739, 5.322], [1.213, 8.175, 6.708], [2.581, 10.307, 8.418], [3.781, 1.224, 10.304], [3.716, 6.353, 10.667], [1.893, 1.512, 3.628], [10.011, 0.498, 3.015], [2.042, 4.102, 10.041], [8.28, 6.855, 8.514], [8.581, 0.997, 0.569], [8.256, 0.062, 4.712], [6.706, 5.838, 0.537], [7.821, 10.066, 9.362], [6.088, 9.121, 4.995], [5.087, 5.178, 5.931], [7.427, 8.199, 0.395], [7.235, 4.245, 4.189], [5.041, 4.106, 9.853], [6.325, 3.397, 7.102], [0.246, 7.204, 1.955], [7.111, 0.131, 7.095], [6.638, 1.583, 8.949], [9.768, 6.215, 10.68], [10.412, 3.519, 10.553], [7.886, 4.194, 9.334], [8.718, 3.304, 6.512], [4.833, 0.517, 4.478], [4.339, 2.894, 3.518], [9.194, 2.68, 4.153], [7.796, 5.911, 6.269], [10.466, 4.873, 8.202], [1.237, 7.311, 4.3], [3.088, 3.191, 6.009], [8.313, 6.676, 2.232], [8.212, 8.344, 6.556], [1.286, 8.046, 9.761], [0.584, 4.827, 1.996], [4.102, 2.355, 8.211], [2.563, 4.803, 3.712], [7.895, 10.065, 2.337], [4.625, 5.005, 2.304], [6.051, 7.334, 7.396], [9.559, 8.928, 3.856], [6.13, 0.025, 0.693], [8.694, 4.067, 2.122], [2.902, 7.238, 2.233], [7.227, 2.141, 2.869], [10.312, 1.461, 6.093], [6.277, 2.686, 0.485], [3.697, 5.196, 7.944], [3.693, 7.883, 8.386], [1.391, 9.647, 2.516]], "P": [[4.723, 9.771, 4.849], [6.783, 0.055, 8.581], [7.571, 7.109, 7.187], [8.912, 10.28, 3.438], [7.126, 7.092, 1.357], [8.036, 3.335, 3.299], [3.619, 3.99, 2.794], [1.852, 7.13, 5.805], [9.82, 2.805, 5.584]]}}, "structure_relaxed_by_dft": {"cubic_cell_side_angstrom": 10.763, "positions_angstrom": {"Al": [[6.739, 4.608, 5.857], [2.802, 1.338, 8.812], [0.647, 3.726, 9.06], [7.506, 9.762, 5.839], [4.442, 10.694, 0.585], [1.914, 4.186, 5.388], [3.084, 7.889, 10.059], [3.099, 9.18, 2.302], [9.702, 5.613, 1.65], [1.594, 6.169, 2.764], [9.202, 5.501, 9.173], [0.328, 8.487, 3.201], [1.183, 9.139, 8.262], [7.078, 1.373, 1.306], [6.646, 4.304, 10.586], [4.439, 3.721, 7.023], [4.409, 6.59, 1.593], [0.916, 0.701, 2.474], [10.531, 1.061, 7.837], [3.549, 4.938, 9.674], [8.226, 9.866, 0.438], [7.833, 2.869, 8.097], [5.131, 2.323, 9.777], [3.578, 1.294, 3.528], [4.084, 9.523, 7.896], [10.651, 7.832, 0.185], [4.485, 6.524, 7.03], [9.909, 1.841, 10.622], [1.175, 3.487, 0.905]], "O": [[2.802, 3.426, 1.643], [3.657, 9.074, 0.49], [3.363, 7.242, 5.802], [5.404, 10.226, 8.77], [0.684, 1.659, 0.966], [9.899, 9.315, 0.449], [5.849, 7.43, 2.121], [4.03, 9.778, 6.228], [10.636, 10.185, 8.178], [3.662, 0.187, 2.126], [9.329, 1.911, 8.81], [3.895, 9.031, 3.868], [1.171, 2.039, 8.538], [1.465, 5.731, 6.13], [0.24, 3.723, 5.355], [1.227, 8.183, 6.737], [2.597, 10.34, 8.443], [3.807, 1.218, 10.333], [3.724, 6.377, 10.702], [1.882, 1.51, 3.645], [10.037, 0.502, 3.024], [2.047, 4.125, 10.081], [8.306, 6.868, 8.519], [8.61, 0.996, 0.562], [8.285, 0.044, 4.711], [6.755, 5.852, 0.526], [7.83, 10.106, 9.405], [6.094, 9.179, 5.005], [5.097, 5.192, 5.955], [7.434, 8.233, 0.404], [7.252, 4.227, 4.218], [5.048, 4.12, 9.894], [6.343, 3.409, 7.126], [0.255, 7.233, 1.957], [7.175, 0.128, 7.123], [6.656, 1.589, 8.96], [9.806, 6.241, 10.707], [10.444, 3.522, 10.582], [7.912, 4.216, 9.342], [8.751, 3.312, 6.54], [4.807, 0.526, 4.515], [4.332, 2.902, 3.507], [9.219, 2.684, 4.191], [7.808, 5.924, 6.282], [10.505, 4.886, 8.235], [1.252, 7.346, 4.315], [3.1, 3.206, 6.027], [8.342, 6.707, 2.222], [8.2, 8.36, 6.563], [1.307, 8.075, 9.794], [0.585, 4.854, 1.992], [4.102, 2.379, 8.247], [2.557, 4.809, 3.718], [7.929, 10.097, 2.332], [4.6, 5.012, 2.288], [6.066, 7.334, 7.425], [9.596, 8.957, 3.845], [6.143, 0.046, 0.701], [8.746, 4.098, 2.176], [2.912, 7.265, 2.243], [7.284, 2.152, 2.856], [10.333, 1.46, 6.13], [6.327, 2.704, 0.461], [3.715, 5.216, 7.978], [3.714, 7.911, 8.418], [1.396, 9.684, 2.53]], "P": [[4.72, 9.809, 4.871], [6.812, 0.062, 8.601], [7.584, 7.12, 7.2], [8.944, 10.307, 3.435], [7.15, 7.109, 1.348], [8.072, 3.342, 3.324], [3.604, 3.995, 2.79], [1.856, 7.148, 5.818], [9.851, 2.805, 5.617]]}}, "run_times": ["melt and quench on the learned potential PET-MAD-S 1.6 (with VASP's single points, to correct its pressure), 6 runs (98 to 104 atoms): 4,695 to 9,529 s each on 4 vCPUs (AMD EPYC, Intel Xeon).", "r²SCAN+rVV10 relaxation in VASP, 6 runs (98 to 104 atoms): 213 to 396 s each on 16 vCPUs (AMD EPYC, Intel Xeon).", "r²SCAN response to a field in VASP, 4 runs (98 to 104 atoms): 387 to 1,042 s each on 16 vCPUs (AMD EPYC, Intel Xeon).", "r²SCAN+rVV10 force constants in VASP, 4 runs (98 to 104 atoms): 356 to 687 s each on 16 vCPUs (AMD EPYC, Intel Xeon).", "r²SCAN+rVV10 elastic constants in VASP, 6 runs (98 to 104 atoms): 624 to 1,687 s each on 16 vCPUs (AMD EPYC).", "HSE06 levels in VASP, 4 runs (98 to 104 atoms): 80 to 176 s each on 16 vCPUs (AMD EPYC, Intel Xeon).", "r²SCAN optical spectrum in VASP, 4 runs (98 to 104 atoms): 357 to 728 s each on 16 vCPUs (AMD EPYC, Intel Xeon)."]}